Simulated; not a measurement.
{"property": "binding energies and charge levels of a defect pair", "host": "diamond", "formula": "C", "space_group": "Fd-3m", "defect": "P on a site of C next to S on a site of C", "symbol": "P_C–S_C", "method": "The defects' values and the gaps are calculated by DFT, and not measured. The main ones are the hybrid HSE06's, with r²SCAN's beside them where those were obtained. The program is the DFT code, a plane-wave PAW code, at 420 eV, with one mean-value k-point in each supercell. In every functional the cell is held at r²SCAN's lattice, and the host's sites and the distances between them are r²SCAN's. At each charge r²SCAN relaxed many starts in the small cell (sites, bonds made or broken, spins and random moves), and the best of those in the main cell. HSE06 then relaxed the best few at the charges that might be stable, with further starts where a carrier might settle on one atom. In the main cell the lowest states' energies add r²SCAN's change from that k-point to a 2×2×2 mesh. Charged cells have Kumagai and Oba's correction (Phys. Rev. B 89, 195205), by our own code, with the static permittivity. Band edges are the perfect crystal's in the same functional, a hybrid's from a coarse mesh plus r²SCAN's change to a fine one, and they aren't shifted to the measured gap. As a check of the size, r²SCAN's lowest structures were relaxed again in the large cell. There is no spin–orbit coupling, dispersion term or vibrational energy. Each run's spin is collinear and fixed. Open shells with no net spin were tried only on dangling bonds in a covalent crystal, or where some moments had turned over by themselves. Holes on separate anions were mostly tried only with parallel spins, so their net spin is undecided.", "known_error": "Against 60 measured levels of pairs, most of them in Si and none a deep one in an oxide, this method's HSE06 missed by 0.09 eV on average and by at most 0.42, so close levels or spins may be in the wrong order, and 14 of the 60 came out metastable or at or beyond a band's edge. Against 18 measured binding energies HSE06 missed by 0.21 eV on average and by at most 0.74, nearly always binding too strongly. Other functionals' values weren't checked against measurements. Levels in wide-gap oxides and nitrides are probably less sure, since they move with the share of exact exchange. The large cell moved about 95% of r²SCAN's levels and bindings by 0.09 eV or less, though it tends to move a layered host's further. Searching 61 defects again, with three times the random moves, found a lower state in HSE06 for 5 of them, by 0.2 to 0.5 eV, and at 7 of 183 stable charges.", "definitions": "The two parts are nearest neighbours of their kinds of site, and an interstitial lies beside its partner or on an atom beside it. A binding energy is the separate parts' energy less the pair's, so it's positive where they attract. At a fixed charge the parts share it in the cheapest way that their counted states allow, which may leave a hole (h⁺) or an electron (e⁻) to the crystal. At a given Fermi level each has its own stable charge, and electrons come and go at that level. A neutral defect is the lowest of its neutral state and its charged ones with their carriers given to the crystal, at the band's edge or self-trapped. Each charge has the lowest sites, shape and spin that were found for it, so a level may join states on unlike sites. Levels are thermodynamic. Stable charges, structures and unlabelled values are HSE06's. A level at or just beyond an edge is of a localised state, and may lie inside the real gap, above all where HSE06's is too narrow. Another functional's values are for the same charges, from its own valence band, and may lie outside its own gap. They're left out where no such state was obtained in it, or its lowest isn't counted. A state isn't counted if a carrier has over 30% of its weight spread on the far half of the atoms, so shallow, hydrogen-like levels are missing, and such a donor or acceptor shows as charged across the gap. Nor is one in which the host breaks down at an extreme charge, by joining its anions with more holes than the parts bring or by further atoms leaving their sites, though most that have a milder charge's shape do count, as do most pairs with v_O at +2. Such states weren't searched in full. A state's energy is its cell's less the perfect cell's, with its electrons exchanged at the valence band's top and no reservoir for its atoms. Its nearest atoms are in Å from its middle. An atom's moment is the spin in its share of the cell, which can be a neighbour's dangling bond's. A small v is a vacancy.", "notes_with_values_in_HSE06_unless_they_name_another_method": ["Some of these results are doubtful; see the notes after them."], "band_gap_eV": {"HSE06": 5.3, "r2SCAN": 4.36}, "binding_energies": {"at_fixed_charge": [{"reaction": "P_C(+1) + S_C(+2) → P_C–S_C(+3)", "binding_eV": {"HSE06": -3.3, "r2SCAN": -3.25, "r2SCAN_in_the_large_cell": -3.23}}, {"reaction": "P_C(+1) + S_C(+1) → P_C–S_C(+2)", "binding_eV": {"HSE06": -1.84, "r2SCAN": -1.85, "r2SCAN_in_the_large_cell": -1.83}}, {"reaction": "P_C(+1) + S_C(0) → P_C–S_C(+1)", "binding_eV": {"HSE06": -0.26, "r2SCAN": -0.33, "r2SCAN_in_the_large_cell": -0.32}}, {"reaction": "P_C(0) + S_C(-1) → P_C–S_C(-1)", "binding_eV": {"HSE06": 2.07, "r2SCAN": 1.58, "r2SCAN_in_the_large_cell": 1.5}}, {"reaction": "P_C(0) + S_C(-1) + e⁻ → P_C–S_C(-2)", "binding_eV": {"HSE06": 2.19}}], "by_fermi_level_in_HSE06": [{"fermi_level": "the valence band's top", "reaction": "P_C(+1) + S_C(+2) → P_C–S_C(+3)", "binding_eV": {"HSE06": -3.3}}, {"fermi_level": "mid-gap", "reaction": "P_C(+1) + S_C(+1) + e⁻ → P_C–S_C(+1)", "binding_eV": {"HSE06": -1.37}}, {"fermi_level": "the conduction band's bottom", "reaction": "P_C(0) + S_C(-1) + e⁻ → P_C–S_C(-2)", "binding_eV": {"HSE06": 2.19}}], "between_neutral_defects_in_HSE06": {"binding_eV": {"HSE06": 0.58}, "with_their_carriers_in_the_crystal": []}, "further_apart_in_r2SCAN": {"charge": 3, "about": "Some pairings beyond nearest neighbours, on the nearest pair's kinds of site, each relaxed once at its spin, with no search. A negative energy means that it's bound more strongly.", "pairings": [{"sites_apart_Å": 2.52, "energy_above_the_nearest_pair_eV": {"r2SCAN": -1.42}}, {"sites_apart_Å": 2.95, "energy_above_the_nearest_pair_eV": {"r2SCAN": -1.74}}, {"sites_apart_Å": 3.56, "energy_above_the_nearest_pair_eV": {"r2SCAN": -1.93}}]}}, "stable_charges_in_HSE06": [3, 2, 1, -1, -2], "charge_transition_levels": [{"transition": "(+3/+2)", "above_valence_band_eV": {"HSE06": 1.01, "r2SCAN": 0.49, "r2SCAN_in_the_large_cell": 0.46}, "below_conduction_band_in_HSE06_eV": 4.3}, {"transition": "(+2/+1)", "above_valence_band_eV": {"HSE06": 2.18, "r2SCAN": 1.75, "r2SCAN_in_the_large_cell": 1.7}, "below_conduction_band_in_HSE06_eV": 3.12}, {"transition": "(+1/-1)", "above_valence_band_eV": {"HSE06": 3.85, "r2SCAN": 3.31, "r2SCAN_in_the_large_cell": 3.3}, "below_conduction_band_in_HSE06_eV": 1.45}, {"transition": "(-1/-2)", "above_valence_band_eV": {"HSE06": 5.19, "r2SCAN": 4.52, "r2SCAN_in_the_large_cell": 4.52}, "below_conduction_band_in_HSE06_eV": 0.11}], "levels_of_metastable_charges_between": [{"transition": "(+1/0)", "above_valence_band_eV": {"HSE06": 3.98, "r2SCAN": 3.19}, "below_conduction_band_in_HSE06_eV": 1.32}, {"transition": "(0/-1)", "above_valence_band_eV": {"HSE06": 3.72, "r2SCAN": 3.42}, "below_conduction_band_in_HSE06_eV": 1.59}], "parts_alone": {"P_C": {"stable_charges_in_HSE06": [1, 0], "charge_transition_levels": [{"transition": "(+1/0)", "above_valence_band_eV": {"HSE06": 4.82, "r2SCAN": 4.09, "r2SCAN_in_the_large_cell": 4.04}, "below_conduction_band_in_HSE06_eV": 0.49}]}, "S_C": {"stable_charges_in_HSE06": [2, 1, 0, -1], "charge_transition_levels": [{"transition": "(+2/+1)", "above_valence_band_eV": {"HSE06": 2.47, "r2SCAN": 1.88, "r2SCAN_in_the_large_cell": 1.86}, "below_conduction_band_in_HSE06_eV": 2.84}, {"transition": "(+1/0)", "above_valence_band_eV": {"HSE06": 3.76, "r2SCAN": 3.28, "r2SCAN_in_the_large_cell": 3.21}, "below_conduction_band_in_HSE06_eV": 1.54}, {"transition": "(0/-1)", "above_valence_band_eV": {"HSE06": 5.21, "r2SCAN": 4.43, "r2SCAN_in_the_large_cell": 4.38}, "below_conduction_band_in_HSE06_eV": 0.09}]}}, "states": [{"method": "HSE06, with r²SCAN's change to the finer mesh in its energy", "charge": 3, "stable_for_fermi_levels_eV": [0.0, 1.01], "net_spin_μB": 0, "structure": "One P lies on a 4-fold site of C, with 3 C at 1.67 Å and 1 S at 1.94 Å. One S lies on a 4-fold site of C, with 3 C at 1.69 Å and 1 P at 1.94 Å. Those two atoms are 1.94 Å apart.", "energy_eV": {"HSE06": -1146.479}, "of_which_Kumagai_Oba_correction_eV": 3.345, "nearest_atoms": ["P 0.56 -0.56 0.56", "S -0.56 0.56 -0.56", "C -0.59 -1.42 1.42", "C 1.42 0.59 1.42", "C 1.42 -1.42 -0.59", "C 0.52 1.48 -1.48", "C -1.48 -0.52 -1.48", "C -1.48 1.48 0.52"]}, {"method": "HSE06, with r²SCAN's change to the finer mesh in its energy", "charge": 2, "stable_for_fermi_levels_eV": [1.01, 2.18], "net_spin_μB": 1, "structure": "One P lies on a 4-fold site of C, with 3 C at 1.69 Å and 1 S at 2.00 Å. One S lies 0.35 Å from a 4-fold site of C, with 3 C at 1.69 Å and 1 P at 2.00 Å. Those two atoms are 2.00 Å apart. Its largest moments, in μB, are 0.37 on S, 0.10 on C and 0.10 on C.", "energy_eV": {"HSE06": -1145.474}, "of_which_Kumagai_Oba_correction_eV": 1.617, "nearest_atoms": ["P 0.58 -0.58 0.58", "S -0.58 0.58 -0.58", "C -0.48 -1.51 1.51", "C 1.51 0.48 1.51", "C 1.51 -1.51 -0.48", "C -1.39 1.39 0.67", "C 0.67 1.39 -1.39", "C -1.39 -0.67 -1.39"], "next_state_found": {"method": "HSE06, with r²SCAN's change to the finer mesh in its energy", "higher_by_eV": {"HSE06": 0.19}, "net_spin_μB": 1, "structure": "One P lies on a 4-fold site of C, with 3 C at 1.66 to 1.69 Å and 1 S at 1.85 Å. One S lies on a 4-fold site of C, with 3 C at 1.70 to 1.71 Å and 1 P at 1.85 Å. Those two atoms are 1.85 Å apart. Its largest moments, in μB, are 0.31 on S, 0.15 on P and 0.15 on C."}}, {"method": "HSE06, with r²SCAN's change to the finer mesh in its energy", "charge": 1, "stable_for_fermi_levels_eV": [2.18, 3.85], "net_spin_μB": 0, "structure": "One P lies 0.75 Å from a 4-fold site of C, with 4 C at 1.59 to 1.81 Å and 1 S at 2.15 Å. One S lies on a 4-fold site of C, with 4 C at 1.72 to 2.03 Å and 1 P at 2.15 Å. Those two atoms are 2.15 Å apart. Of the host's other atoms, these have drawn apart: C–C from 1.54 to 2.38 Å.", "energy_eV": {"HSE06": -1143.294}, "of_which_Kumagai_Oba_correction_eV": 0.485, "nearest_atoms": ["P 0.66 -0.66 0.54", "S -0.66 0.66 -0.54", "C 0.74 -0.74 -1.05", "C 0.24 1.75 -1.52", "C -1.75 -0.24 -1.52", "C -0.78 -1.19 1.35", "C 1.19 0.78 1.35", "C -1.72 1.72 0.37", "C 1.94 -1.94 0.62"], "next_state_found": {"method": "HSE06, with r²SCAN's change to the finer mesh in its energy", "higher_by_eV": {"HSE06": 0.28}, "net_spin_μB": 0, "structure": "One P lies on a 4-fold site of C, with 3 C at 1.67 to 1.70 Å and 1 S at 1.93 Å. One S lies 0.39 Å from a 4-fold site of C, with 3 C at 1.71 to 1.75 Å and 1 P at 1.93 Å. Those two atoms are 1.93 Å apart."}}, {"method": "HSE06, with r²SCAN's change to the finer mesh in its energy", "charge": 0, "stable_for_fermi_levels_eV": null, "net_spin_μB": 1, "structure": "One P lies on a 4-fold site of C, with 3 C at 1.68 to 1.70 Å and 1 S at 1.72 Å. One S lies on a 4-fold site of C, with 1 P at 1.72 Å and 3 C at 1.73 to 1.74 Å. Those two atoms are 1.72 Å apart. Its largest moments, in μB, are 0.28 on S, 0.15 on P, 0.11 on C and 0.10 on C.", "energy_eV": {"HSE06": -1139.312}, "of_which_Kumagai_Oba_correction_eV": 0}, {"method": "HSE06, with r²SCAN's change to the finer mesh in its energy", "charge": -1, "stable_for_fermi_levels_eV": [3.85, 5.19], "net_spin_μB": 0, "structure": "One P lies 0.30 Å from a 4-fold site of C, with 6 C at 1.80 to 2.34 Å and 1 S at 2.38 Å. One S lies between the sites, with 5 C at 1.66 to 2.05 Å and 1 P at 2.38 Å. A 4-fold site of C is empty, 1.24 Å from the P and 1.22 Å from the S. Those two atoms are 2.38 Å apart. Of the host's other atoms, these have drawn apart: C–C from 1.54 to 2.42 Å and C–C from 1.54 to 2.42 Å.", "energy_eV": {"HSE06": -1135.594}, "of_which_Kumagai_Oba_correction_eV": 0.142, "nearest_atoms": ["P 0.82 -0.62 0.62", "S -0.95 0.50 -0.50", "C -0.46 0.64 1.07", "C -0.46 -1.08 -0.63", "C 1.15 1.02 -1.02", "C -1.82 0.38 -2.00", "C -1.82 2.00 -0.38", "C 1.99 -1.73 -0.18", "C 0.07 -1.77 1.77", "C 1.99 0.18 1.73", "C -2.77 1.17 -1.17"], "next_state_found": {"method": "HSE06", "higher_by_eV": {"HSE06": 1.44}, "net_spin_μB": 0, "structure": "One P lies 0.55 Å from a 4-fold site of C, with 4 C at 1.59 to 1.98 Å and 1 S at 1.88 Å. One S lies on a 4-fold site of C, with 4 C at 1.77 to 1.96 Å and 1 P at 1.88 Å. Those two atoms are 1.88 Å apart. Of the host's other atoms, these have drawn apart: C–C from 1.54 to 2.35 Å."}}, {"method": "HSE06, with r²SCAN's change to the finer mesh in its energy", "charge": -2, "stable_for_fermi_levels_eV": [5.19, 5.3], "net_spin_μB": 1, "structure": "One P lies 0.32 Å from a 4-fold site of C, with 6 C at 1.81 to 2.32 Å and 1 S at 2.35 Å. One S lies between the sites, with 5 C at 1.67 to 2.04 Å and 1 P at 2.35 Å. A 4-fold site of C is empty, 1.22 Å from the P and 1.22 Å from the S. Those two atoms are 2.35 Å apart. Of the host's other atoms, these have drawn apart: C–C from 1.54 to 2.41 Å and C–C from 1.54 to 2.41 Å. Its largest moments, in μB, are 0.24 on S, 0.11 on C and 0.10 on C.", "energy_eV": {"HSE06": -1130.404}, "of_which_Kumagai_Oba_correction_eV": 0.874, "nearest_atoms": ["P 0.81 -0.60 0.61", "S -0.95 0.49 -0.49", "C -0.45 0.67 1.09", "C -0.45 -1.10 -0.67", "C 1.14 1.02 -1.02", "C -1.83 0.34 -2.03", "C -1.82 2.03 -0.34", "C 0.07 -1.77 1.77", "C 2.00 -1.73 -0.17", "C 2.00 0.18 1.73", "C -2.75 1.17 -1.17"], "next_state_found": {"method": "HSE06", "higher_by_eV": {"HSE06": 0.34}, "net_spin_μB": 1, "structure": "One P lies on a 4-fold site of C, with 5 C at 1.78 to 1.86 Å and 1 S at 2.36 Å. One S lies between the sites, with 6 C at 1.68 to 2.08 Å and 1 P at 2.36 Å. A 4-fold site of C is empty, 1.26 Å from the P and 1.20 Å from the S. Those two atoms are 2.36 Å apart. Of the host's other atoms, these have drawn apart: C–C from 1.54 to 2.43 Å, C–C from 1.54 to 2.15 Å and C–C from 1.54 to 2.43 Å. Its largest moments, in μB, are 0.23 on S and 0.10 on C."}}, {"method": "HSE06, with r²SCAN's change to the finer mesh in its energy", "charge": -3, "stable_for_fermi_levels_eV": null, "net_spin_μB": 0, "structure": "One P lies 0.31 Å from a 4-fold site of C, with 6 C at 1.80 to 2.33 Å and 1 S at 2.34 Å. One S lies between the sites, with 7 C at 1.69 to 2.20 Å and 1 P at 2.34 Å. A 4-fold site of C is empty, 1.23 Å from the P and 1.20 Å from the S. Those two atoms are 2.34 Å apart. Of the host's other atoms, these have drawn apart: C–C from 1.54 to 2.41 Å, C–C from 1.54 to 2.24 Å and C–C from 1.54 to 2.41 Å.", "energy_eV": {"HSE06": -1124.738}, "of_which_Kumagai_Oba_correction_eV": 2.089}], "search": {"charges_tried": [-3, -2, -1, 0, 1, 2, 3, 4, 5], "r2SCAN_relaxations_in_the_small_cell": 412, "r2SCAN_relaxations_in_the_main_cell": 29, "HSE06_relaxations": 17}, "host_crystal": {"lattice": "relaxed in r²SCAN", "primitive_cell_Å": ["0.0000 1.7800 -1.7800", "-1.7800 -1.7800 0.0000", "0.0000 1.7800 1.7800"], "atoms_Å": ["C -1.3350 0.4450 -1.3350", "C -0.4450 1.3350 1.3350"], "static_permittivity_in_r2SCAN_xx_yy_zz": [5.8, 5.8, 5.8], "supercells": {"small": {"atoms": 96, "nearest_image_Å": 8.7}, "main": {"atoms": 216, "nearest_image_Å": 10.7, "matrix": [[-3, 0, 3], [-3, 0, -3], [-3, -6, -3]], "k_point": [0.23, -0.23, -0.25]}, "large": {"atoms": 512, "nearest_image_Å": 14.2}}}, "notes_on_the_results": {"notes_with_values_in_HSE06_unless_they_name_another_method": ["P_C–S_C(+3) has a charge correction of 3.3 eV, so its energy is less sure."]}, "run_times": ["search of many r²SCAN relaxations, four at a time, in the small cell, 13 runs (96 atoms): 157 to 850 s each on 16 vCPUs (AMD EPYC).", "r²SCAN relaxation, in the main cell, 33 runs: 29 to 206 s each on 8 vCPUs (AMD EPYC).", "HSE06 band edges, in the primitive cell (2 atoms): 8 s on 32 vCPUs (AMD EPYC).", "r²SCAN band edges, in the primitive cell, 2 runs (2 atoms): 6 to 27 s each on 32 vCPUs (AMD EPYC).", "HSE06 relaxation, in the main cell, 18 runs: 4 to 17 s each on one H100.", "r²SCAN single point, in the main cell on 2×2×2 k-points, 26 runs: 29 to 122 s each on 16 vCPUs (AMD EPYC, Intel Xeon).", "r²SCAN single point, in the main cell, 11 runs: 18 to 49 s each on 8 vCPUs (AMD EPYC).", "r²SCAN relaxation, in the large cell: 44 s on 32 vCPUs (AMD EPYC).", "r²SCAN relaxation, in the large cell, 5 runs: 6 to 9 s each on one H100."]}